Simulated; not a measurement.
{"formula": "Sb2Te2Se", "space_group": "R-3m", "property": "Seebeck coefficient against doping and temperature", "of": {"carriers": "electrons"}, "method": {"name": "Boltzmann equation at a constant relaxation time, on r²SCAN's bands with spin–orbit coupling and without rVV10", "program": "The DFT code and BoltzTraP2 26.3.1", "known_error": "In our tests on six undoped semimetals at 300 K, it had the wrong sign in four, and missed the measured coefficients by 9 to 177 μV/K. In our tests on 18 doped crystals with gaps under 1 eV in r²SCAN, it missed 76 measured coefficients by 24 μV/K in the median, and nine in ten by under 100. Our checks add no k-points between the lines that a note describes, so a value can occasionally be off by several times what they show, above all where many bands cross near an edge, as in a supercell."}, "notes": ["Each mass is that of one parabolic band with as many electrons and the same conductivity or Seebeck coefficient. Those are of the electrons alone, and count the undoped crystal's own among them.", "The values without an axis are for grains of all orientations side by side.", "While one sign of carrier conducts, the coefficient depends on how the relaxation time changes with energy, and not on its length. The second set of values has scattering in proportion to the density of states, which in doped crystals missed measurements by more, nearly always falling short, and sometimes had the wrong sign.", "Doping only moves the Fermi level in the static crystal's bands, which is crude at 10²¹ per cm³. Phonon drag and polarons are left out, and whether the crystal can be so doped or so heated isn't calculated.", "The remaining notes are on the crystal's structure and ground state.", "The ground state's two gaps alone don't show whether spin–orbit coupling has inverted the bands.", "Without spin–orbit coupling, a narrow gap in r²SCAN+rVV10 of a compound of Sb, Te, Hg or Tl can be too wide as well as too narrow.", "With spin–orbit coupling a gap in r²SCAN+rVV10 is usually too narrow, unless the bands are inverted, so it needn't be nearer the real one than the gap without."], "caution": "Some of these results are doubtful; see the notes after them.", "structure": {"cell": {"a": 4.199, "c": 30.501}, "sites": [["Sb", "6c", 0, 0, 0.3919], ["Te", "6c", 0, 0, 0.218], ["Se", "3a", 0, 0, 0]], "relaxed_in": "r²SCAN+rVV10", "starting_structure": "a measured one from the Crystallography Open Database"}, "values": {"net_doping_per_cm3": [1e+18, 1e+19, 1e+20, 1e+21], "seebeck_coefficient_microvolt_per_K": {"300 K": [-216, -121, -57, null], "600 K": [-59, -200, -117, null], "900 K": [3, -101, -176, null]}, "seebeck_coefficient_with_scattering_by_density_of_states_microvolt_per_K": {"300 K": [-97, -19, -18, null], "600 K": [-34, -57, -26, null], "900 K": [-31, -44, -38, null]}, "seebeck_coefficient_by_axis_microvolt_per_K": {"a": {"300 K": [-221, -122, -58, null], "600 K": [-93, -205, -113, null], "900 K": [-31, -124, -167, null]}, "c": {"300 K": [-157, -106, -46, null], "600 K": [189, -129, -180, null], "900 K": [205, 80, -270, null]}}, "conductivity_over_relaxation_time_1e18_per_ohm_m_s": {"300 K": [0.25, 1.7, 11, null], "600 K": [0.65, 1.5, 10, null], "900 K": [2.2, 2.5, 9.6, null]}, "conductivity_over_relaxation_time_by_axis_1e18_per_ohm_m_s": {"a": {"300 K": [0.35, 2.4, 16, null], "600 K": [0.86, 2.2, 15, null], "900 K": [2.8, 3.3, 13, null]}, "c": {"300 K": [0.059, 0.31, 1.5, null], "600 K": [0.24, 0.29, 1.8, null], "900 K": [0.95, 0.83, 2.4, null]}}, "undoped_seebeck_coefficient_microvolt_per_K": {"300 K": -33, "600 K": 3, "900 K": 16}, "undoped_seebeck_coefficient_with_scattering_by_density_of_states_microvolt_per_K": {"300 K": -12, "600 K": -20, "900 K": -29}, "undoped_seebeck_coefficient_by_axis_microvolt_per_K": {"a": {"300 K": -66, "600 K": -35, "900 K": -18}, "c": {"300 K": 153, "600 K": 238, "900 K": 216}}, "undoped_conductivity_over_relaxation_time_1e18_per_ohm_m_s": {"300 K": 0.08, "600 K": 0.63, "900 K": 2.2}, "undoped_conductivity_over_relaxation_time_by_axis_1e18_per_ohm_m_s": {"a": {"300 K": 0.1, "600 K": 0.81, "900 K": 2.8}, "c": {"300 K": 0.036, "600 K": 0.26, "900 K": 0.98}}, "undoped_carriers_of_each_sign_per_cm3": {"300 K": 1.6e+17, "600 K": 2.2e+18, "900 K": 1e+19}, "fermi_level_above_the_conduction_band_bottom_eV": {"300 K": [0.02, 0.11, 0.27, null], "600 K": [-0.02, 0.06, 0.25, null], "900 K": [-0.01, 0.03, 0.21, null]}, "conductivity_mass_in_electron_masses": {"300 K": [0.12, 0.16, 0.26, null], "600 K": [0.18, 0.2, 0.27, null], "900 K": [0.24, 0.25, 0.3, null]}, "seebeck_mass_in_electron_masses": {"300 K": [0.13, 0.21, 0.42, null], "600 K": [0.24, 0.28, 0.47, null], "900 K": [0.4, 0.42, 0.59, null]}, "highest_power_factor_over_relaxation_time_1e10_W_per_m_K2_s": {"300 K": 13, "600 K": 41, "900 K": 75}, "doping_at_that_power_factor_per_cm3": {"300 K": 6e+20, "600 K": 7e+20, "900 K": 8e+20}, "seebeck_coefficient_at_that_power_factor_microvolt_per_K": {"300 K": -53, "600 K": -88, "900 K": -114}, "with_a_coefficient_of_at_least_100_microvolt_per_K": {"highest_power_factor_over_relaxation_time_1e10_W_per_m_K2_s": {"300 K": 3.1, "600 K": 18}, "doping_at_that_power_factor_per_cm3": {"300 K": 2e+19, "600 K": 2e+20}, "seebeck_coefficient_at_that_power_factor_microvolt_per_K": {"300 K": -100, "600 K": -100}}, "gap_of_these_bands_eV": 0.07}, "ground_state": {"method": "r²SCAN+rVV10", "program": "dft", "energy_above_hull_meV_per_atom": 0, "magnetic_order": "none"}, "notes_on_the_results": {"notes": ["The undoped crystal's own electrons and holes change the coefficient by 10 μV/K or more up to 10¹⁸ per cm³ at 300 K, up to 10¹⁹ at 600 K and up to 10¹⁹ at 900 K, and the second set's often at heavier doping and lower temperature too. Those values, of which some even have their sign reversed, hang on the gap, and on giving electrons and holes the same relaxation time. r²SCAN usually makes a gap too narrow. HSE06 gives these bands a gap of 0.03 eV.", "The bands have a gap of 0.07 eV, against a gap of 0.21 eV without spin–orbit coupling. A narrow gap or an overlap can change much with the method, and these results with it.", "Within 0.3 eV of their bottom, the conduction bands have minima at Γ (one valley).", "The sums count the calculated bands' states within 1.2 eV of the band edges, with BoltzTraP2's limit on the Fermi function's argument (fd._FD_XMAX) set to 60. For the second set, our script finds the mean squared velocity at each energy in bins of 0.005 meV, on up to eight randomly shifted k-meshes.", "BoltzTraP2 interpolated the bands from 938 k-points that symmetry leaves distinct, and misses further points near the edges by about 1 meV. The crystal's lattice planes lie up to 10.2 Å apart, so each k-point near a band edge was put on a line of 16 across the zone, at right angles to those planes. As a check, the sums were repeated with lines of half as many, and with a Fourier series that is smoother from one line to the next, and on a coarser mesh of the interpolated bands, each time with other random shifts. That changes the given tables of Seebeck coefficients and conductivities by 3% or less, with a coefficient's size taken as at least 86 μV/K and at most 500.", "The undoped values hang on the gap, and the coefficient above all on the assumption that electrons and holes have the same relaxation time. At 600 and 900 K the two sets disagree even in its sign, so the bands alone don't settle it.", "A null Seebeck coefficient at one doping is where the Fermi level would lie over 0.5 eV beyond the gap, which wasn't calculated.", "The highest power factor is sought among the dopings of 10¹⁷ to 10²¹ per cm³ that give the coefficient the carriers' own sign, and leave the Fermi level within 0.5 eV of the gap. At 300, 600 and 900 K it is still rising at one of those limits. At 300 and 600 K its coefficient is under 100 μV/K in size, so the carriers' own conduction of heat would leave a poor thermoelectric.", "The remaining notes are on the crystal's structure and ground state.", "Learned potentials relaxed some other structures of this formula and put them higher, and DFT didn't calculate them, so one may still be lower."]}, "run_times": {"this_property": ["r²SCAN single point, 2 runs (5 atoms): 5 s (100 k-points) and 5 s (338 k-points) on 4 vCPUs (AMD EPYC).", "r²SCAN single point with band energies, 3 runs (5 atoms, 169 k-points): from 4 s (bands at 3 k-points) to 8 s (bands at 88 k-points) on 4 vCPUs (AMD EPYC), summing to 16 s.", "r²SCAN+SOC single point with band energies, 3 runs (5 atoms, 121 k-points): from 13 s (bands at 45 k-points) to 36 s (bands at 131 k-points) on 16 vCPUs (AMD EPYC), summing to 64 s.", "r²SCAN+SOC single point with band energies, 4 runs (5 atoms, 121 k-points): from 95 s (bands at 12 k-points) to 11 min (bands at 248 k-points) on 4 vCPUs (Intel Xeon), summing to 22 min.", "BoltzTraP2, band interpolation and Boltzmann transport, 4 runs (5 atoms, 5 bands): from 25 s to 63 s (both of those: 938 irreducible k-points) on 4 vCPUs (AMD EPYC), summing to 2.9 min.", "BoltzTraP2, band interpolation and search for valleys (5 atoms, 5 bands, 202 irreducible k-points): 14 s on 4 vCPUs (AMD EPYC).", "Together these used 2.0 vCPU-hours."]}}